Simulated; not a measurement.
{"formula": "Cs2Y2SeS3", "space_group": "P3m1", "property": "effective masses", "method": {"name": "r²SCAN+rVV10 without spin–orbit coupling or phonons, as the bare bands' conductivity masses, averaged over each edge's carriers at 300 K", "program": "The DFT code and BoltzTraP2 26.3.1", "known_error": "In our tests against HSE06 with spin–orbit coupling, r²SCAN's mean masses were 8% off for the electrons of 12 semiconductors and 13% off for the holes of nine, which were mostly too light."}, "notes": ["A carrier's mass is the harmonic mean over directions.", "The distance to the next band is the least at one k-point, among the states within 0.1 eV of the edge.", "Spin–orbit coupling splits a degenerate valence top, and can make the holes' density-of-states mass lighter.", "Values are capped at 50 mₑ. A heavier mass is only rough, and the interpolation's noise can make it far too light.", "The remaining notes are on the crystal's structure and ground state.", "The gap in r²SCAN+rVV10 is typically 20 to 30% too narrow, by our tests."], "values": {"electron_mass_mₑ": 0.51, "electron_masses_by_direction_mₑ": {"in the ab plane": 0.49, "along c": 0.57}, "electron_density_of_states_mass_mₑ": 1.2, "effective_density_of_conduction_states_at_300_K_per_cm3": 3.3e+19, "conduction_bottom_at": "M", "distance_to_the_next_conduction_band_eV": 0.31, "hole_mass_mₑ": 1.0, "hole_masses_by_direction_mₑ": {"in the ab plane": 0.68, "along c": "over 50"}, "hole_density_of_states_mass_mₑ": 2.3, "effective_density_of_valence_states_at_300_K_per_cm3": 8.8e+19, "valence_top_at": "Γ", "distance_to_the_next_valence_band_eV": 0.0}, "structure": {"cell": {"a": 4.097, "c": 16.164}, "sites": [["Cs", "1a", 0, 0, 0], ["Cs", "1b", "1/3", "2/3", 0.4927], ["Y", "1c", "2/3", "1/3", 0.2462], ["Y", "1c", "2/3", "1/3", 0.7538], ["Se", "1a", 0, 0, 0.6541], ["S", "1a", 0, 0, 0.336], ["S", "1b", "1/3", "2/3", 0.156], ["S", "1b", "1/3", "2/3", 0.8432]], "relaxed_in": "r²SCAN+rVV10", "starting_structure": "a calculated one from the Open Quantum Materials Database"}, "ground_state": {"method": "r²SCAN+rVV10", "program": "dft", "energy_above_hull_meV_per_atom": 3, "magnetic_order": "none"}, "notes_on_the_results": {"notes": ["Holes, whose edge lies at Γ: 0.68 mₑ in the ab plane and 8700 along c, with a harmonic mean of 1.02. Their density-of-states mass, with all bands and valleys, is 2.31 mₑ. Two bands meet at the edge, to within 5 meV."]}, "run_times": {"this_property": ["r²SCAN+rVV10 single point with band energies, 3 runs (8 atoms, 72 k-points): from 14 s (bands at 1 k-point) to 30 s (bands at 36 k-points) on 4 vCPUs (Intel Xeon), summing to 67 s.", "r²SCAN+rVV10 single point with band energies, 4 runs (8 atoms, 72 k-points): from 6 s (bands at 148 k-points) to 11 s (bands at 320 k-points) on 16 vCPUs, summing to 35 s.", "BoltzTraP2, band interpolation and Boltzmann transport (8 atoms, 7 bands, 397 irreducible k-points): 39 s on 4 vCPUs (AMD EPYC).", "Together these used 16 vCPU-minutes."]}}